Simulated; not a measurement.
{"material": "P4₂/mnm RuO₂(100) on P2₁/m MoTe₂(001)", "family": "joints between two conductors", "design": {"substrate": "MoTe2 P2_1/m", "film": "RuO2", "fit": 1}, "method": "One abrupt interface between two stoichiometric slabs in vacuum, at 0 K, with the film strained to the substrate. Indices are on the axes of each space group's standard setting. Each crystal was relaxed beforehand in r²SCAN+rVV10 in VASP. The learned potential PET-MAD ranked its faces and endings, and with D3 chose the arrangement, and but for magnetic metals and some other magnets set the film's thinning and inner displacements and each slab's far face, which DFT holds as they are. r²SCAN+rVV10 in our DFT code (PAW, 480 eV, dipole correction) relaxed up to 6 Å on each side of the interface, and the same atoms of each slab alone, for up to three pairs of endings. The values are those of the pair with the highest work of separation less the cost of its two cuts, which is the potential's less what the bare slabs gain in DFT.", "check_against_measurements": {"summary": "The works were compared with published values for 30 pairs. The 6 pairs of solid elements, whose values rest on estimated surface energies, were 0.27 J/m² off (root mean square), but the 24 of a metal on a carbide, nitride or boride, mostly measured as liquid drops and then raised by 28% (the median by which the solid metals' calculated surface energies exceed their liquids' measured surface tensions), were 1.3 J/m² too high on average, and their differences hardly beat predicting none (1.15 against 1.26 J/m²). The work functions of 41 faces, nearly all of elements, were 0.31 eV off, and 0.11 eV too low on average. Works between other compounds, and the distance, are unchecked. About a fifth of the library was added after this comparison: most of its magnets, ordered alloys and semimetals, every crystal of over 24 atoms, and those with Pr, Nd or a noble gas.", "properties": {"work of separation": {"bar": "missed, with an error in a change of 1.18 J/m², against a bar of 0.45 and 1.44 for predicting no change", "least_change_taken_as_resolved": "1.45 J/m²"}, "contact potential": {"bar": "missed, with an error in a change of 0.41 eV, against a bar of 0.30 and 0.82 for predicting no change", "least_change_taken_as_resolved": "0.45 eV"}}}, "warnings": ["Nothing tests how far the two crystals would react in time, or whether this interface could be grown. Other faces, endings or oxygen contents can give very different values."], "caution": "Some of these results are doubtful; see the notes after them.", "substrate": {"formula": "MoTe2", "space_group": "P2_1/m", "lattice_lengths_A": [6.331, 3.497, 14.167], "face": "(001)", "cells_in_the_ending": 1, "outer_planes_before_relaxing": "Te, Te at 0.6 Å, Mo₂ at 2.1 Å", "on_the_relaxed_bare_face": "each element's outermost atom lies at a depth of 0.0 Å for Te and 1.9 Å for Mo", "bare_work_function_eV": 4.77}, "film": {"formula": "RuO2", "space_group": "P4_2/mnm", "lattice_lengths_A": [4.469, 4.469, 3.11], "face": "(100)", "cells_in_the_ending": 1, "outer_planes_before_relaxing": "O, Ru at 0.9 Å, O at 1.7 Å, O at 2.2 Å", "on_the_relaxed_bare_face": "each element's outermost atom lies at a depth of 0.0 Å for O and 0.9 Å for Ru", "note": "The lattice lengths are the unstrained crystal's, and the bare levels the strained film's.", "bare_work_function_eV": 5.79}, "fit": "6 cells of RuO₂(100) on 4 of MoTe₂(001), with [001] along [100], in 88.6 Å² and 156 atoms; the film is strained by +4.3% and +1.8% in the plane and −4.9% along its normal", "values": {"work_of_separation_J_per_m2": 0.4, "shortest_distance_across_A": 2.85, "contact_potential_eV": 1.02}, "standard_errors": {"contact_potential_eV": 0.02}, "definitions": {"work_of_separation_J_per_m2": "The energy to part the interface into two relaxed slabs, with the film still strained.", "shortest_distance_across_A": "The shortest distance between an atom of the substrate and one of the film.", "contact_potential_eV": "The film's work function less the substrate's, on the bare faces that join.", "standard_errors": "Rough allowances for tied endings, a field in a slab, charge in r²SCAN's bands or a semimetal's gap on the k-mesh. They aren't statistical, and leave out the method's own error."}, "search": ["the learned potential PET-MAD, with D3's dispersion, relaxed 32 placings of 2 pairs of endings, and has a work of separation of 0.38 J/m² for this one", "MoTe₂ ends, before relaxing and in one cell of its face, in Te, Te at 0.6 Å, Mo₂ at 2.1 Å", "RuO₂ ends, before relaxing and in one cell of its face, in O, Ru at 0.9 Å, O at 1.7 Å, O at 2.2 Å"], "other_endings": ["in the same DFT with MoTe₂ ending in another arrangement of the same planes, which ranks 0.00 J/m² behind: contact potential +1.05 eV and work of separation 0.40 J/m², with a bare work function of 4.73 eV for MoTe₂ and O–Te nearest across (its joined cell's furthest atom, of Mo, moved 0.33 Å)", "another pair of endings ties with the first, in this ranking or in the potential's alone, so its values could have come first"], "bonding": "shortest distance across 2.85 Å (O–Te, the film's atom first); contacts within 1.17 times their covalent radii and 0.7 Å of both atoms' shortest: Ru–Te 2.3 per nm² at 3.18–3.31 Å", "structure": {"cell_A": [[0.0, 6.331, 0.0], [-13.989, 0.0, 0.0], [0.0, 0.0, 40.32]], "symbols": "Te Te Mo Mo Te Te Te Te Mo Mo Te Te Te Te Mo Mo Te Te Te Te Mo Mo Te Te Te Te Mo Mo Te Te Te Te Mo Mo Te Te Te Te Mo Mo Te Te Te Te Mo Mo Te Te O Ru O O Ru O O Ru O O Ru O O Ru O O Ru O O Ru O O Ru O O Ru O O Ru O O Ru O O Ru O O Ru O O Ru O O Ru O O Ru O O Ru O O Ru O O Ru O O Ru O O Ru O O Ru O O Ru O O Ru O O Ru O O Ru O O Ru O O Ru O O Ru O O Ru O O Ru O O Ru O O Ru O O Ru O O Ru O O Ru O", "substrate_atoms": 48, "positions_from_the_learned_potential_A": [[-9.61, 5.04, 7.3], [-7.87, 1.9, 7.87], [-7.87, 4.38, 9.25], [-9.62, 0.33, 9.45], [-9.62, 2.8, 10.8], [-7.87, 6.0, 11.4], [-7.86, 2.37, 14.16], [-9.63, 5.46, 14.77], [-9.63, 2.98, 16.1], [-7.84, 0.67, 16.25], [-7.89, 4.52, 17.71], [-9.59, 1.31, 18.17], [-6.12, 5.04, 7.3], [-4.37, 1.9, 7.87], [-4.37, 4.38, 9.25], [-6.12, 0.33, 9.45], [-6.12, 2.8, 10.8], [-4.37, 6.0, 11.4], [-4.35, 2.33, 14.25], [-6.08, 5.45, 14.8], [-6.13, 2.97, 16.16], [-4.41, 0.69, 16.4], [-4.39, 4.52, 17.75], [-6.2, 1.33, 18.28], [-2.62, 5.04, 7.3], [-0.87, 1.9, 7.87], [-0.87, 4.38, 9.25], [-2.62, 0.33, 9.45], [-2.62, 2.8, 10.8], [-0.87, 6.0, 11.4], [-0.89, 2.32, 14.28], [-2.62, 5.45, 14.91], [-2.63, 2.96, 16.23], [-0.85, 0.69, 16.43], [-0.86, 4.52, 17.74], [-2.64, 1.32, 18.38], [-13.11, 5.04, 7.3], [-11.36, 1.9, 7.87], [-11.36, 4.38, 9.25], [-13.12, 0.33, 9.45], [-13.11, 2.8, 10.8], [-11.37, 6.0, 11.4], [-11.4, 2.34, 14.18], [-13.15, 5.45, 14.83], [-13.08, 2.97, 16.19], [-11.39, 0.67, 16.3], [-11.35, 4.52, 17.74], [-13.04, 1.33, 18.33], [-2.76, 4.42, 33.02], [-2.23, 6.01, 32.09], [-1.25, 4.43, 31.25], [-3.64, 6.01, 30.84], [-4.47, 4.43, 29.95], [-0.66, 6.01, 29.08], [-2.99, 4.43, 28.7], [-2.14, 6.01, 27.82], [-1.31, 4.44, 26.94], [-3.63, 6.02, 26.57], [-4.48, 4.43, 25.7], [-0.66, 6.02, 24.84], [-2.99, 4.43, 24.44], [-2.14, 6.02, 23.57], [-1.29, 4.43, 22.71], [-3.57, 6.01, 22.27], [-4.54, 4.43, 21.43], [-0.54, 5.99, 20.53], [-12.08, 4.42, 33.02], [-11.55, 6.01, 32.09], [-10.58, 4.43, 31.25], [-12.96, 6.01, 30.84], [-13.8, 4.43, 29.95], [-9.98, 6.01, 29.08], [-12.31, 4.43, 28.7], [-11.47, 6.01, 27.82], [-10.63, 4.44, 26.94], [-12.96, 6.02, 26.57], [-13.8, 4.43, 25.7], [-9.99, 6.02, 24.83], [-12.33, 4.43, 24.42], [-11.48, 6.02, 23.56], [-10.61, 4.43, 22.71], [-12.91, 6.01, 22.24], [-13.91, 4.43, 21.44], [-9.84, 5.98, 20.54], [-7.42, 4.42, 33.02], [-6.89, 6.01, 32.09], [-5.92, 4.43, 31.25], [-8.3, 6.01, 30.84], [-9.14, 4.43, 29.95], [-5.32, 6.01, 29.08], [-7.65, 4.43, 28.7], [-6.81, 6.01, 27.82], [-5.97, 4.44, 26.94], [-8.3, 6.02, 26.57], [-9.14, 4.43, 25.69], [-5.32, 6.02, 24.83], [-7.66, 4.43, 24.42], [-6.8, 6.02, 23.56], [-5.95, 4.43, 22.68], [-8.23, 6.01, 22.25], [-9.23, 4.43, 21.45], [-5.12, 6.01, 20.52], [-2.76, 1.26, 33.02], [-2.23, 2.84, 32.09], [-1.25, 1.26, 31.25], [-3.64, 2.85, 30.84], [-4.47, 1.26, 29.95], [-0.66, 2.85, 29.08], [-2.99, 1.26, 28.7], [-2.14, 2.84, 27.82], [-1.31, 1.27, 26.94], [-3.63, 2.85, 26.57], [-4.48, 1.27, 25.7], [-0.66, 2.85, 24.84], [-2.99, 1.27, 24.43], [-2.13, 2.85, 23.57], [-1.28, 1.27, 22.7], [-3.57, 2.85, 22.27], [-4.52, 1.26, 21.44], [-0.55, 2.88, 20.53], [-12.08, 1.26, 33.02], [-11.55, 2.84, 32.09], [-10.58, 1.26, 31.25], [-12.96, 2.85, 30.84], [-13.8, 1.26, 29.95], [-9.98, 2.85, 29.08], [-12.31, 1.26, 28.7], [-11.47, 2.84, 27.82], [-10.63, 1.27, 26.94], [-12.96, 2.85, 26.57], [-13.8, 1.27, 25.7], [-10.0, 2.85, 24.83], [-12.33, 1.27, 24.42], [-11.48, 2.85, 23.55], [-10.63, 1.27, 22.69], [-12.91, 2.85, 22.23], [-13.89, 1.27, 21.4], [-9.85, 2.87, 20.55], [-7.42, 1.26, 33.02], [-6.89, 2.84, 32.09], [-5.92, 1.26, 31.25], [-8.3, 2.85, 30.84], [-9.14, 1.26, 29.95], [-5.32, 2.85, 29.08], [-7.65, 1.26, 28.7], [-6.81, 2.84, 27.82], [-5.97, 1.27, 26.94], [-8.3, 2.85, 26.57], [-9.14, 1.27, 25.69], [-5.32, 2.85, 24.83], [-7.65, 1.27, 24.42], [-6.8, 2.85, 23.56], [-5.94, 1.27, 22.68], [-8.24, 2.84, 22.25], [-9.22, 1.26, 21.45], [-5.11, 2.85, 20.51]], "relaxed_positions_A": [[-9.61, 5.04, 7.3], [-7.87, 1.9, 7.87], [-7.87, 4.38, 9.25], [-9.62, 0.33, 9.45], [-9.62, 2.8, 10.8], [-7.87, 6.0, 11.4], [-7.84, 2.4, 14.22], [-9.63, 5.49, 14.83], [-9.6, 3.01, 16.17], [-7.86, 0.71, 16.34], [-7.88, 4.58, 17.78], [-9.57, 1.36, 18.27], [-6.12, 5.04, 7.3], [-4.37, 1.9, 7.87], [-4.37, 4.38, 9.25], [-6.12, 0.33, 9.45], [-6.12, 2.8, 10.8], [-4.37, 6.0, 11.4], [-4.34, 2.36, 14.32], [-6.08, 5.48, 14.88], [-6.13, 3.01, 16.22], [-4.37, 0.72, 16.48], [-4.39, 4.57, 17.81], [-6.2, 1.35, 18.35], [-2.62, 5.04, 7.3], [-0.87, 1.9, 7.87], [-0.87, 4.38, 9.25], [-2.62, 0.33, 9.45], [-2.62, 2.8, 10.8], [-0.87, 6.0, 11.4], [-0.88, 2.35, 14.36], [-2.61, 5.48, 14.97], [-2.63, 2.99, 16.3], [-0.88, 0.73, 16.53], [-0.87, 4.56, 17.83], [-2.65, 1.35, 18.48], [-13.11, 5.04, 7.3], [-11.36, 1.9, 7.87], [-11.36, 4.38, 9.25], [-13.12, 0.33, 9.45], [-13.11, 2.8, 10.8], [-11.37, 6.0, 11.4], [-11.39, 2.38, 14.27], [-13.14, 5.48, 14.94], [-13.1, 3.0, 16.28], [-11.35, 0.71, 16.4], [-11.33, 4.57, 17.8], [-13.03, 1.34, 18.41], [-2.76, 4.43, 33.09], [-2.23, 6.01, 32.16], [-1.25, 4.44, 31.32], [-3.64, 6.02, 30.91], [-4.47, 4.44, 30.02], [-0.66, 6.02, 29.15], [-2.99, 4.44, 28.77], [-2.15, 6.02, 27.89], [-1.31, 4.45, 27.01], [-3.64, 6.03, 26.64], [-4.49, 4.44, 25.78], [-0.67, 6.03, 24.91], [-3.0, 4.44, 24.52], [-2.13, 6.03, 23.65], [-1.29, 4.44, 22.81], [-3.55, 6.02, 22.35], [-4.54, 4.45, 21.52], [-0.54, 5.99, 20.61], [-12.09, 4.43, 33.09], [-11.55, 6.01, 32.16], [-10.58, 4.44, 31.32], [-12.96, 6.02, 30.91], [-13.8, 4.44, 30.02], [-9.98, 6.02, 29.15], [-12.32, 4.44, 28.77], [-11.47, 6.02, 27.89], [-10.63, 4.45, 27.01], [-12.96, 6.03, 26.64], [-13.81, 4.44, 25.78], [-10.0, 6.03, 24.9], [-12.34, 4.44, 24.51], [-11.48, 6.03, 23.64], [-10.62, 4.45, 22.79], [-12.9, 6.03, 22.31], [-13.91, 4.44, 21.55], [-9.84, 6.0, 20.63], [-7.42, 4.43, 33.09], [-6.89, 6.01, 32.16], [-5.92, 4.44, 31.32], [-8.3, 6.02, 30.91], [-9.14, 4.44, 30.02], [-5.32, 6.02, 29.15], [-7.65, 4.44, 28.77], [-6.81, 6.02, 27.89], [-5.97, 4.45, 27.01], [-8.3, 6.03, 26.64], [-9.15, 4.44, 25.77], [-5.33, 6.02, 24.9], [-7.66, 4.45, 24.5], [-6.8, 6.03, 23.63], [-5.95, 4.45, 22.76], [-8.22, 6.03, 22.33], [-9.23, 4.45, 21.54], [-5.11, 6.03, 20.6], [-2.76, 1.27, 33.09], [-2.23, 2.85, 32.16], [-1.25, 1.27, 31.32], [-3.64, 2.86, 30.91], [-4.47, 1.27, 30.02], [-0.66, 2.86, 29.15], [-2.99, 1.27, 28.77], [-2.15, 2.85, 27.89], [-1.31, 1.28, 27.01], [-3.64, 2.86, 26.64], [-4.49, 1.28, 25.78], [-0.67, 2.86, 24.91], [-3.0, 1.28, 24.52], [-2.13, 2.86, 23.65], [-1.28, 1.28, 22.77], [-3.55, 2.87, 22.34], [-4.51, 1.28, 21.54], [-0.54, 2.9, 20.61], [-12.09, 1.27, 33.09], [-11.55, 2.85, 32.16], [-10.58, 1.27, 31.32], [-12.96, 2.86, 30.91], [-13.8, 1.27, 30.02], [-9.98, 2.86, 29.15], [-12.32, 1.27, 28.77], [-11.47, 2.85, 27.89], [-10.63, 1.28, 27.01], [-12.96, 2.86, 26.64], [-13.81, 1.28, 25.78], [-10.0, 2.86, 24.9], [-12.34, 1.28, 24.51], [-11.48, 2.86, 23.64], [-10.64, 1.28, 22.79], [-12.9, 2.86, 22.31], [-13.88, 1.28, 21.47], [-9.86, 2.9, 20.65], [-7.42, 1.27, 33.09], [-6.89, 2.85, 32.16], [-5.92, 1.27, 31.32], [-8.3, 2.86, 30.91], [-9.14, 1.27, 30.02], [-5.32, 2.86, 29.15], [-7.65, 1.27, 28.77], [-6.81, 2.85, 27.89], [-5.97, 1.28, 27.01], [-8.3, 2.86, 26.64], [-9.15, 1.28, 25.77], [-5.33, 2.86, 24.9], [-7.66, 1.28, 24.51], [-6.8, 2.86, 23.63], [-5.94, 1.28, 22.77], [-8.23, 2.86, 22.33], [-9.23, 1.28, 21.56], [-5.1, 2.86, 20.59]], "largest_force_eV_per_A": 0.044}, "notes_on_the_results": {"warnings": ["MoTe₂ has few states at its Fermi level, which its faces, strain or doping can therefore move, and it's calculated without spin–orbit coupling."]}, "run_times": ["structure search with the learned potential PET-MAD and D3 (156 atoms): 353 s on 16 vCPUs (AMD EPYC).", "r²SCAN+rVV10 relaxation of a slab in our DFT code, 5 runs (48 to 156 atoms): 60 to 1,082 s each on 16 vCPUs (AMD EPYC).", "r²SCAN+rVV10 single point of a slab in our DFT code, 2 runs (156 atoms): 495 to 937 s each on 60 vCPUs (AMD EPYC, Intel Xeon).", "r²SCAN+rVV10 single point of a slab in our DFT code, 3 runs (48 to 108 atoms): 83 to 223 s each on 16 vCPUs (AMD EPYC)."]}